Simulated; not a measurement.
{"formula": "Ag2PdF4", "space_group": "I4/mmm", "property": "large polarons", "method": {"name": "r²SCAN, by Fröhlich's model and Feynman's solution of it, from the band masses, the Born charges and the vibrations at Γ", "program": "dft", "known_error": "In our tests on six simple semiconductors and halides, the electrons' coupling lay within 20% of the value that follows from measurements in five (listed by Devreese, arXiv:cond-mat/0004497) and was half of it in CuCl (whose measured phonon we took from memory), and holes, edges of d or f bands and compounds of Pb, Bi or Po weren't tested."}, "notes": ["Masses are in electron masses, at the polar phonons' energy from each band edge, and α is the Fröhlich coupling. The model leaves out short-range forces, which can trap a carrier whatever its α.", "Here k is in the reciprocal vectors of the cell that is given.", "The remaining notes are on the crystal's structure and ground state.", "r²SCAN puts Cu's and Ag's filled d levels too high, so such a compound's gap is typically 1 to 2 eV too narrow, and can close."], "caution": "Some of these results are doubtful; see the notes after them.", "values": {"electron_frohlich_coupling": 3.16, "electron_polaron_binding_meV": 87, "electron_polaron_mass_m_e": 1.3, "hole_frohlich_coupling": 5.85, "hole_polaron_binding_meV": null, "hole_polaron_mass_m_e": null, "mean_longitudinal_polar_phonon_meV": 26}, "structure": {"cell": {"a": 5.867, "c": 6.097}, "sites": [["Ag", "4d", 0, 0.5, 0.25], ["Pd", "2a", 0, 0, 0], ["F", "8h", 0.2377, 0.2377, 0]], "relaxed_in": "r²SCAN", "starting_structure": "a calculated one, made by putting other elements into a structure from the Materials Project or the Crystallography Open Database and relaxing it with the learned potential PET-OMat"}, "ground_state": {"method": "r²SCAN", "program": "dft", "energy_above_hull_meV_per_atom": 39, "magnetic_order": "none"}, "notes_on_the_results": {"notes": ["ε∞ is 3.32 and ε₀ is 7.15, and 1/ε∞ − 1/ε₀, as a mean over directions, is 0.161. The longitudinal polar modes that screen most lie between 15 and 67 meV. One mean stands for them only roughly.", "Electrons, at Γ: the conductivity mass is 0.68, and α uses ⟨√m⟩² = 0.69. Summed over the polar modes, α is 3.16, and with a mean phonon of 26 meV the length √(ħ/2mω) is 14.5 Å. The polaron is bound by 87.2 meV, and its mass is 1.3. Another valley at a point near k = (0.5, 0.5, 0.49), 0.12 eV further from the gap, is left out.", "Holes, at the zone-boundary point k = (0.5, 0.5, 0): the conductivity mass is 2.0, and α uses ⟨√m⟩² = 2.4. Summed over the polar modes, α is 5.85, and with a mean phonon of 26 meV the length √(ħ/2mω) is 7.8 Å. The polaron is bound by 172 meV, and its mass is 31. With the band's anisotropy, the coupling is taken to add to the polaron's mass as α = 7.13 would in a round band. By direction and band, the masses run from about 0.94 to 4.8 or more, so one mass stands for them only roughly. The polaron's binding and mass count as no value, since so strongly coupled a carrier may well trap itself and hop, which a large polaron's model doesn't describe. Another valley at a point near k = (0, 0, 0.69), 0.08 eV further from the gap, is left out.", "The remaining notes are on the crystal's structure and ground state.", "The crystal's relaxation moved far from the starting structure.", "The crystal's relaxation began in space group Cmce with 14 atoms in the primitive cell, and ended within 0.03 Å of the higher symmetry of space group I4/mmm.", "The crystal lies 39 meV per atom above another structure of this formula, one built by analogy with a form of Ag₂NiF₄, in space group P2_1/c."]}, "run_times": {"this_property": ["r²SCAN DFPT Γ-point phonons, permittivity and Born charges with their ground state (7 atoms, 192 k-points, further k-points of its own for the field's response): 45 s on 4 vCPUs (Intel Xeon Platinum 8488C).", "r²SCAN single point with band energies, 8 runs (7 atoms, 5×5×5 k-mesh): from 5 s (bands at 3 k-points) to 9 s (bands at 56 k-points) on 4 vCPUs (AMD EPYC), summing to 56 s.", "Together these used 6.7 vCPU-minutes."]}}